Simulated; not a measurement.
{"formula": "Tl4Sc3NpTe8", "space_group": "R-3m", "property": "orbital make-up of the electronic states", "method": {"name": "r²SCAN+rVV10, with Löwdin's projections of the states", "program": "our DFT code", "known_error": "In our tests on 61 crystals, our DFT code and VASP agreed within 0.05 eV on a centre and 1 point on a share nine times in ten, but another choice of orbitals often changes a share by 10 to 60% of itself, and typically moves a centre by 0.1 eV, or by 0.3 for an early metal's d and 0.7 for a metal's p."}, "notes": ["Our DFT code projects the states on free atoms' orbitals, made orthogonal by Löwdin's method, and our own script averages over energy, so counts and shares are approximate.", "A shell's centre is the mean energy of the middle 80% of its filled states, over all its element's atoms, and its marks are the means around their 10% and 90% points. Its count includes its share of the bonds, so a formally empty shell has one too.", "Energies are from the valence-band top, and states are counted down to −12 eV, or −17 for Tl 6s, Tl 6p, Sc 3d, Np 6d, Te 5s and Te 5p. A shell may have gaps between its marks, so its centre is a mean and needn't be a level. Weight in a distant band can pull a mark far out, and the centre too.", "In reality the 5f states of Np are much changed by spin–orbit coupling and by correlation, which are left out, so their figures are only a rough guide.", "The shares of the highest filled and the lowest empty state are means over any states that are degenerate with them. Those within 0.3 eV can differ, since a flatter band nearby can outweigh that state.", "The rest of the states lies in shells that aren't named, such as most elements' outer s, or in no orbital, as between the atoms. Most metals' empty p shells aren't projected on, so their neighbours' counts and shares take in part of that weight.", "The d shells of Sc and Np are wide enough to take in part of the neighbours' states, so their weight in the filled states can be too high.", "These states are calculated without spin–orbit coupling, which would split Te 5p and Tl 6p, and could mix or swap the make-up of the band edges.", "The remaining notes are on the crystal's structure and ground state.", "A partly filled 5f shell has several states in r²SCAN, and a calculation can end in one that is up to 0.1 eV per atom above the lowest, with another gap and another ranking of the magnetic orders.", "The ground state's moments on neptunium are the spins alone, without the orbital moments that spin–orbit coupling brings. The real moments on neptunium, and their order, may be quite different, or they may vanish.", "The ground state's band edges weren't searched for again with spin–orbit coupling, so its gap with that may be too wide. The ground state's two gaps alone don't show whether spin–orbit coupling has inverted the bands.", "With spin–orbit coupling a gap in r²SCAN+rVV10 is usually too narrow, unless the bands are inverted, so it needn't be nearer the real one than the gap without.", "r²SCAN+rVV10 can choose the wrong magnetic order, or give one to a crystal that really has none."], "caution": "The crystal's structure or ground state is in some doubt; see the notes after the results.", "structure": {"cell": {"a": 8.615, "c": 24.106}, "sites": [["Tl", "3a", 0, 0, 0], ["Tl", "9e", 0.5, 0, 0], ["Sc", "9d", 0.5, 0, 0.5], ["Np", "3b", 0, 0, 0.5], ["Te", "6c", 0, 0, 0.2343], ["Te", "18h", 0.1589, 0.8411, 0.0966]], "relaxed_in": "r²SCAN+rVV10", "starting_structure": "a calculated one from the Alexandria database"}, "values": {"filled_shells": {"Tl 6s": {"electrons_per_atom": 1.9, "centre_eV": -5.59, "lower_mark_eV": -6.9, "upper_mark_eV": -1.9}, "Tl 6p": {"electrons_per_atom": 1.1, "centre_eV": null, "lower_mark_eV": null, "upper_mark_eV": -2.2}, "Sc 3d": {"electrons_per_atom": 1.7, "centre_eV": -2.73, "lower_mark_eV": null, "upper_mark_eV": -1.6}, "Np 6d": {"electrons_per_atom": 2.1, "centre_eV": null, "lower_mark_eV": null, "upper_mark_eV": -1.8}, "Np 5f": {"electrons_per_atom": 4.2, "centre_eV": -1.08, "lower_mark_eV": -2.1, "upper_mark_eV": -0.7}, "Te 5s": {"electrons_per_atom": 1.7, "centre_eV": -11.38, "lower_mark_eV": -12.2, "upper_mark_eV": -9.9}, "Te 5p": {"electrons_per_atom": 4.5, "centre_eV": -2.88, "lower_mark_eV": -4.8, "upper_mark_eV": -1.6}}, "shares_within_0.3_eV_of_the_valence_band_top_percent": {"Te 5p": 62, "Tl 6s": 18, "Np 5f": 13, "Sc 3d": 3, "Tl 6p": 1, "Te 5s": 1, "Np 6d": 1, "the rest": 1}, "shares_within_0.3_eV_of_the_conduction_band_bottom_percent": {"Sc 3d": 74, "Np 6d": 8, "Te 5p": 6, "Tl 6p": 2, "Np 5f": 2, "Te 5s": 1, "the rest": 7}, "shares_of_the_highest_filled_state_percent": {"Te 5p": 64, "Tl 6s": 20, "Np 5f": 15, "Te 5s": 1, "the rest": 1}, "shares_of_the_lowest_empty_state_percent": {"Sc 3d": 74, "Np 6d": 11, "Te 5p": 4, "Tl 6p": 3, "the rest": 8}}, "ground_state": {"method": "r²SCAN+rVV10", "program": "our DFT code", "energy_above_hull_meV_per_atom": 13, "magnetic_order": "antiferromagnetic", "kind_of_order_is_decided_in_this_method": false}, "notes_on_the_results": {"notes": ["Part of Tl 6p lies far down, among the s bands, which pull its lower mark down to −11.5 eV, and can pull its centre too, which comes out at −4.95 eV, so neither is given as a value.", "Part of Np 6d lies far down, among the s bands, which pull its lower mark down to −11.3 eV, and can pull its centre too, which comes out at −3.98 eV, so neither is given as a value.", "Part of Sc 3d lies far down, among the s bands, which pull its lower mark down to −7.1 eV, so that isn't given as a value.", "The remaining notes are on the crystal's structure and ground state.", "The magnetic order is undecided, since the lowest states are too close to rank with confidence.", "In r²SCAN+rVV10, a gap as narrow as this crystal's is often half the real one, or less."]}, "run_times": {"this_property": ["Our DFT code, r²SCAN+rVV10 single point with density of states (32 atoms, 36 k-points, 210-point k-mesh for the density of states, spin-polarised): 2.6 min on 16 vCPUs (AMD EPYC)."]}}